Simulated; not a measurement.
{"series": "Substitutes for Zn, and its vacancy, at the 30° Shockley partial (Zn core) in ZnSe", "what_changes": "the defect", "about": "These values are gathered from the members' own records, and the series may have further members that aren't given here. A pair of members is compared in the methods that have both. The methods disagree on it if two put it in opposite orders, each by more than any stated margin, and it's otherwise too close to tell if one is within that margin. Signs are counted likewise. A percentage is null where the mean size is within the margin. Agreement between methods doesn't show that they're right.", "quantities": [{"quantity": "the binding energy at the best place found, with the Fermi level at mid-gap unless a note says otherwise, in eV (positive for attraction)", "methods_and_checks": ["Plane-wave PAW DFT, on periodic arrays of dislocations 1 to 4 nm apart. r²SCAN relaxed the structures, and the other methods are single points. This kind of calculation missed its small check against measurements. In Si, r²SCAN binds neutral O 44% and neutral B 90% more strongly than measured, and neutral Au 53% more weakly, though measurements average over sites. A weaker check of sites, mostly against images of nitride alloys, passed with 9 of 10: in eight cases in GaN, AlN and diamond (four from one experiment) r²SCAN puts the solute on the observed side of the core, as its size alone would, and in GaN it picks the dislocation that gathers more Al, but not the one that gathers more Mg. Binding energies in other hosts, and the charge levels, are unchecked."], "members": [{"member": "vacancy", "note": "Its charge is −2 at the core and −2 in the perfect crystal. Its record lists doubts."}, {"member": "Li", "note": "Its charge is −1 at the core and −1 in the perfect crystal. Its record lists doubts."}, {"member": "Na", "note": "Its charge is −1 at the core and −1 in the perfect crystal. Its record lists doubts."}, {"member": "Mg", "r²SCAN": 0.09, "HSE06": 0.08, "dielectric-dependent r²SCAN hybrid": 0.09}, {"member": "Al", "note": "Its charge is +1 at the core and +1 in the perfect crystal. Its record lists doubts."}, {"member": "Fe", "r²SCAN": 0.07, "HSE06": 0.07, "dielectric-dependent r²SCAN hybrid": 0.07}, {"member": "Cu", "note": "Its charge is −1 at the core and −1 in the perfect crystal. Its record lists doubts."}, {"member": "Ga", "note": "Its charge is −1 at the core and +1 in the perfect crystal. Its record lists doubts.", "dielectric-dependent r²SCAN hybrid": 0.01}, {"member": "Ag", "note": "Its charge is −1 at the core and −1 in the perfect crystal. Its record lists doubts."}, {"member": "Cd", "HSE06": 0.11}, {"member": "In", "note": "Its charge is −1 at the core and +1 in the perfect crystal. Its record lists doubts.", "r²SCAN": 0.01}, {"member": "Sn", "note": "Its charge is 0 at the core and +1 in the perfect crystal.", "r²SCAN": 1.3, "HSE06": 1.26, "dielectric-dependent r²SCAN hybrid": 1.32}, {"member": "Hg", "r²SCAN": 0.27, "HSE06": 0.25, "dielectric-dependent r²SCAN hybrid": 0.26}]}]}